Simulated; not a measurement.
{"formula": "Cu4Au3Al", "space_group": "P4/mmm", "property": "plasma frequency and Fermi velocity", "method": {"name": "r²SCAN", "program": "The DFT code and BoltzTraP2 26.3.1", "known_error": "In our tests on 28 metals, its plasma frequencies missed the measured ones by 13% in the median and were mostly too high, most of all in the magnets Fe and FeSn, at 1.7 and 2.6 times the measured."}, "notes": ["BoltzTraP2 interpolated the bands from 455 irreducible k-points. The sums over the Fermi surface are at 300 K, without spin–orbit coupling. The plasma frequency is Drude's, unscreened. All electrons are taken to have one mean free path λ, which isn't calculated. Correlations that make electrons heavier are left out."], "values": {"plasma_frequency_eV": 6.69, "rms_fermi_velocity_1e5_m_per_s": 9.36, "resistivity_times_mean_free_path_1e-16_ohm_m2": 10.7, "lowest_plasma_frequency_eV": 5.88, "highest_plasma_frequency_eV": 7.06, "resistivity_times_mean_free_path_along_best_axis_1e-16_ohm_m2": 9.71, "resistivity_times_mean_free_path_along_worst_axis_1e-16_ohm_m2": 13.6}, "structure": {"cell": {"a": 3.138, "c": 11.435}, "sites": [["Cu", "2g", 0, 0, 0.1286], ["Cu", "2g", 0, 0, 0.3888], ["Au", "1c", 0.5, 0.5, 0], ["Au", "2h", 0.5, 0.5, 0.2584], ["Al", "1d", 0.5, 0.5, 0.5]], "relaxed_in": "r²SCAN", "starting_structure": "a calculated one from the Alexandria database"}, "ground_state": {"method": "r²SCAN", "program": "dft", "energy_above_hull_meV_per_atom": 30, "magnetic_order": "none"}, "notes_on_the_results": {"notes": ["The plasma frequency is 7.06 eV in the ab plane and 5.88 along c, with a root mean square of 6.69. On their own k-mesh, these sums have 0.27 states per eV and atom at the Fermi level.", "The resistivity times λ is 9.71 × 10⁻¹⁶ Ω m² in the ab plane and 13.6 along c, with a harmonic mean of 10.7.", "The remaining notes are on the crystal's structure and ground state.", "Another structure of this formula, one from Alexandria in space group Immm, lies 16 meV per atom below the crystal."]}, "run_times": {"this_property": ["r²SCAN single point with band energies, 2 runs (8 atoms, 392 k-points): 13 s (bands at 84 k-points) and 19 s (bands at 180 k-points) on 4 vCPUs (AMD EPYC).", "r²SCAN single point with band energies, 3 runs (8 atoms, 392 k-points): from 10 s to 14 s (both of those: bands at 320 k-points) on 16 vCPUs (AMD EPYC), summing to 35 s.", "BoltzTraP2, band interpolation and Boltzmann transport, 3 runs (8 atoms, 6 bands): from 10 s (180 irreducible k-points) to 18 s (455 irreducible k-points) on 4 vCPUs (Intel Xeon), summing to 41 s.", "Together these used 14 vCPU-minutes."]}}